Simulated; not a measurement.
{"subject": "Diffusion of V along the Σ5 (310)[001] symmetric tilt boundary of Rh (fcc)", "series": ["Solutes and the host's own atoms diffusing along the Σ5 (310)[001] symmetric tilt boundary of Rh (fcc), in which the moving element changes", "Diffusion of V along grain boundaries of Rh (fcc), in which the boundary changes", "Diffusion of V along the Σ5 (310)[001] symmetric tilt boundary of metals, in which the host changes"], "method": "Plane-wave PAW r²SCAN, at a cutoff of 450 eV, with no spin–orbit coupling, zero-point energy, tunnelling or entropy. The periodic cell has 152 sites and one defect, 9.7 Å from its images. Its size is fixed, as are the atoms at its second boundary, 11.8 Å away. The perfect crystal's cell has 108 sites, and meshes that are about as dense. A learned potential proposed the defect's forms and the hops between them, some of several atoms at once, within about 4.5 Å of the boundary. An optimiser of ours then relaxed on r²SCAN's forces the forms that might be lowest, and the forms and saddles of the lowest routes, aiming at 0.03 eV/Å, on 4 k-points and with a Gaussian smearing of 0.25 eV. Hops in which atoms pass from site to site in a ring round the cell were left out. Each relaxed hop was traced from end to end, in steps that move no atom by more than about 1 Å, so a short one may have no points but its ends and its top. No frequencies were calculated. Each energy is a single point on 28 k-points, with a search for lower electronic states, extrapolated from a smearing of 0.15 eV. There the program solves a few k-points and interpolates to the rest, and the search's trials take a coarser mesh. The other methods are such single points on r²SCAN's deciding structures, on 28 k-points, scaled to their own volume of Rh: PBEsol (360 eV, lengths × 0.9943) and RPBE (360 eV, lengths × 1.0142). Lengths, charges and moments are r²SCAN's. A route is a chain of hops that carries V on without end, at least partly along the named direction, and its migration barrier is its highest point over that defect's lowest form. A guest and its vacancy or extra atom travel together, within about half the cell's width, so routes on which they part are left out. Each activation energy counts from the lowest state in its own cell, so where the boundary binds the mover it can have a higher one than the crystal and still carry more. An activation energy adds the cost of forming that defect from the lowest state of V in the same cell, with the host's atoms taken from or given to the perfect crystal.", "known_errors": "In random cases without a gap, a second search, twice as hard and on another potential, changed the easiest direction's value by 0.03 eV on average (2% of the mean value), and by over 0.1 eV in 4 of 32, and the other direction's by 0.02 eV on average (1% of the mean value), and by over 0.1 eV in 3 of 32. In tests, mostly of metals' grain boundaries, a new search in a cell of about twice the area changed the easiest direction's value by 0.15 eV on average (8% of the mean value), and by over 0.1 eV in 7 of 12, and the other direction's by 0.13 eV on average (6% of the mean value), and by over 0.1 eV in 3 of 11. One ordered boundary or interface at 0 K isn't a real one, which is more disordered and has many routes.", "lab_check": "This sort missed its lab check, of activation energies in metals. Differences between guests in one metal were off by 0.41 eV, or 148% of their measured size. Differences between metals' self-diffusion were off by 0.50 eV, or 54% of their measured size. Most guests' measurements are of the triple product, which includes segregation, and were compared with the route's top over the guest in the perfect crystal. The median of three of our higher-energy boundaries stood for a polycrystal. Each was taken in its easiest direction, though a real polycrystal needs the harder ones too.", "clean_boundary": {"method": "r²SCAN", "crystal": "fcc", "sigma": 5, "disorientation_deg": 36.87, "energy_J_m2": 1.458, "excess_volume_A": 0.35, "work_of_separation_J_m2": 4.14, "roomiest_hole_radius_A": 2.08, "roomiest_hole_radius_in_the_bulk_A": 1.9, "repeat_in_coincidence_cells": 1, "found_by": "A search of 3,467 trials on interatomic potentials, ranked by the learned PET-MAD, varied the grains' slide, the boundary's number of atoms and its repeat, at the crystal's composition. r²SCAN relaxed the lowest candidates, and this is the lowest of those that ended soundly, or the simplest that ties with it."}, "doubts": ["Some of these results are doubtful; see the notes after them."], "in_the_perfect_crystal": [{"defect": "V on a site", "searched": {"PET-MAD": {"starts": 5, "forms": 1}, "r²SCAN": {"forms": 1}}, "forms": [{"form": "A", "V": {"neighbours_A": {"Rh": [2.65, 2.65, 2.65, 2.65, 2.65, 2.65, 2.65, 2.65, 2.65, 2.65, 2.65, 2.65]}, "next_atom_beyond_those_A": 3.8, "Voronoi_volume_A3": 13.2, "from_the_nearest_Rh_site_A": 0.0, "Bader_charge_e": 1.3, "moment_muB": -0.0}, "over_the_lowest_form_eV": {"r²SCAN": 0.0}}], "lowest_form_over_the_lowest_state_of_V_here_eV": {"r²SCAN": 0.0, "PBEsol": 0.0, "RPBE": 0.0}}, {"defect": "V in place of Rh, with one Rh vacancy", "searched": {"PET-MAD": {"starts": 20, "forms": 4, "paths": 11}, "r²SCAN": {"forms": 2, "paths": 2}}, "forms": [{"form": "A", "V": {"neighbours_A": {"Rh": [2.62, 2.62, 2.62, 2.63, 2.64, 2.66, 2.66, 2.68, 2.68, 2.68, 2.68, 2.73]}, "next_atom_beyond_those_A": 3.76, "Voronoi_volume_A3": 13.3, "from_the_nearest_Rh_site_A": 0.06, "Bader_charge_e": 1.3, "moment_muB": 0.0}, "emptiest_Rh_site_before_it_was_emptied": {"neighbours_A": {"Rh": [2.69, 2.69, 2.69, 2.69, 2.69, 2.69, 2.69, 2.69, 2.69, 2.69, 2.69, 2.69]}, "next_atom_beyond_those_A": 3.8, "Voronoi_volume_A3": 13.7}, "nearest_atom_to_that_site_now_A": 2.64, "V_to_that_A": 5.32, "over_the_lowest_form_eV": {"r²SCAN": 0.0}}, {"form": "B", "V": {"neighbours_A": {"Rh": [2.6, 2.6, 2.6, 2.6, 2.65, 2.65, 2.67, 2.67, 2.67, 2.68, 2.68]}, "next_atom_beyond_those_A": 3.74, "Voronoi_volume_A3": 14.0, "from_the_nearest_Rh_site_A": 0.04, "Bader_charge_e": 1.29, "moment_muB": 0.0}, "emptiest_Rh_site_before_it_was_emptied": {"neighbours_A": {"Rh": [2.69, 2.69, 2.69, 2.69, 2.69, 2.69, 2.69, 2.69, 2.69, 2.69, 2.69, 2.69]}, "next_atom_beyond_those_A": 3.8, "Voronoi_volume_A3": 13.7}, "nearest_atom_to_that_site_now_A": 2.61, "V_to_that_A": 2.65, "over_the_lowest_form_eV": {"r²SCAN": 0.18}}], "lowest_form_over_the_lowest_state_of_V_here_eV": {"r²SCAN": 1.75, "PBEsol": 1.99, "RPBE": 1.64}, "main_hops": [{"hop": 1, "between_forms": ["B", "B"], "atoms_that_move_A": [["V", 2.61]], "V_at_the_top": {"neighbours_A": {"Rh": [2.36, 2.36, 2.37, 2.37]}, "next_atom_beyond_those_A": 2.9, "Voronoi_volume_A3": 16.5, "Bader_charge_e": 1.3, "moment_muB": -0.0}, "top_over_its_two_ends_eV": {"r²SCAN": [1.46, 1.46]}, "top_over_the_lowest_form_eV": {"r²SCAN": 1.64}}, {"hop": 2, "between_forms": ["B", "B"], "atoms_that_move_A": [["Rh", 2.54]], "Rh_at_the_top": {"neighbours_A": {"V": [2.27], "Rh": [2.47, 2.49, 2.64, 2.75, 2.75]}, "next_atom_beyond_those_A": 3.12, "Voronoi_volume_A3": 17.1, "Bader_charge_e": -0.1, "moment_muB": -0.0}, "top_over_its_two_ends_eV": {"r²SCAN": [1.59, 1.59]}, "top_over_the_lowest_form_eV": {"r²SCAN": 1.78}}], "lowest_route_in_any_direction": {"hops_in_a_repeat": 4, "repeat_A": 2.69, "highest_hop": 2, "migration_barrier_eV": {"r²SCAN": 1.78, "PBEsol": 1.92, "RPBE": 1.65}}}, {"defect": "V as an interstitial, or on a site beside an interstitial Rh atom", "not_calculated": "The learned potential put this defect's forms, and any routes that it found, over 1 eV above another's."}], "at_the_boundary": [{"defect": "V on a site", "searched": {"PET-MAD": {"starts": 23, "forms": 7}, "r²SCAN": {"forms": 2}}, "forms": [{"form": "A", "V": {"height_A": 3.4, "neighbours_A": {"Rh": [2.55, 2.56, 2.62, 2.64, 2.64, 2.64, 2.68, 2.68, 2.7, 2.7, 2.71, 2.73]}, "next_atom_beyond_those_A": 3.78, "Voronoi_volume_A3": 13.2, "from_the_nearest_Rh_site_A": 0.09, "Bader_charge_e": 1.31, "moment_muB": -0.0}, "over_the_lowest_form_eV": {"r²SCAN": 0.0}}], "lowest_form_over_the_lowest_state_of_V_here_eV": {"r²SCAN": 0.0, "PBEsol": 0.0, "RPBE": 0.0}}, {"defect": "V in place of Rh, with one Rh vacancy", "searched": {"PET-MAD": {"starts": 167, "forms": 159, "paths": 615}, "r²SCAN": {"forms": 32, "paths": 17, "further_tops_looked_at": 16}}, "forms": [{"form": "A", "V": {"height_A": 3.37, "neighbours_A": {"Rh": [2.55, 2.57, 2.63, 2.63, 2.64, 2.65, 2.66, 2.67, 2.71, 2.72, 2.72, 2.73]}, "next_atom_beyond_those_A": 3.78, "Voronoi_volume_A3": 13.2, "from_the_nearest_Rh_site_A": 0.11, "Bader_charge_e": 1.31, "moment_muB": 0.0}, "emptiest_Rh_site_before_it_was_emptied": {"height_A": 1.77, "neighbours_A": {"Rh": [2.45, 2.6, 2.63, 2.63, 2.64, 2.64, 2.67, 2.67, 2.72, 2.72]}, "next_atom_beyond_those_A": 3.56, "Voronoi_volume_A3": 14.3}, "nearest_atom_to_that_site_now_A": 2.18, "V_to_that_A": 6.54, "over_the_lowest_form_eV": {"r²SCAN": 0.0}}, {"form": "B", "V": {"height_A": 1.8, "neighbours_A": {"Rh": [2.35, 2.53, 2.53, 2.57, 2.57, 2.59, 2.64, 2.64, 2.74, 2.76]}, "next_atom_beyond_those_A": 3.61, "Voronoi_volume_A3": 13.5, "from_the_nearest_Rh_site_A": 0.07, "Bader_charge_e": 1.28, "moment_muB": -0.0}, "emptiest_Rh_site_before_it_was_emptied": {"height_A": 1.77, "neighbours_A": {"Rh": [2.45, 2.6, 2.63, 2.63, 2.64, 2.64, 2.67, 2.67, 2.72, 2.72]}, "next_atom_beyond_those_A": 3.56, "Voronoi_volume_A3": 14.3}, "nearest_atom_to_that_site_now_A": 2.17, "V_to_that_A": 3.81, "over_the_lowest_form_eV": {"r²SCAN": 0.11}}, {"form": "C", "V": {"height_A": 1.79, "neighbours_A": {"Rh": [2.37, 2.54, 2.54, 2.56, 2.56, 2.59, 2.64, 2.67, 2.68, 2.71]}, "next_atom_beyond_those_A": 3.57, "Voronoi_volume_A3": 13.4, "from_the_nearest_Rh_site_A": 0.02, "Bader_charge_e": 1.28, "moment_muB": -0.0}, "emptiest_Rh_site_before_it_was_emptied": {"height_A": 1.77, "neighbours_A": {"Rh": [2.45, 2.6, 2.63, 2.63, 2.64, 2.64, 2.67, 2.67, 2.72, 2.72]}, "next_atom_beyond_those_A": 3.56, "Voronoi_volume_A3": 14.3}, "nearest_atom_to_that_site_now_A": 2.17, "V_to_that_A": 6.0, "over_the_lowest_form_eV": {"r²SCAN": 0.11}}, {"form": "D", "V": {"height_A": 2.22, "neighbours_A": {"Rh": [2.46, 2.53, 2.58, 2.59, 2.65, 2.66, 2.67, 2.67, 2.68, 2.71]}, "next_atom_beyond_those_A": 3.22, "Voronoi_volume_A3": 14.3, "from_the_nearest_Rh_site_A": 0.08, "Bader_charge_e": 1.29, "moment_muB": -0.0}, "emptiest_Rh_site_before_it_was_emptied": {"height_A": 1.77, "neighbours_A": {"Rh": [2.45, 2.6, 2.63, 2.63, 2.64, 2.64, 2.67, 2.67, 2.72, 2.72]}, "next_atom_beyond_those_A": 3.56, "Voronoi_volume_A3": 14.3}, "nearest_atom_to_that_site_now_A": 2.18, "V_to_that_A": 2.7, "over_the_lowest_form_eV": {"r²SCAN": 0.2}}, {"form": "E", "V": {"height_A": 0.56, "neighbours_A": {"Rh": [2.26, 2.5, 2.52, 2.53, 2.57, 2.65, 2.65, 2.67, 2.71]}, "next_atom_beyond_those_A": 3.14, "Voronoi_volume_A3": 13.3, "from_the_nearest_Rh_site_A": 0.09, "Bader_charge_e": 1.25, "moment_muB": -0.0}, "emptiest_Rh_site_before_it_was_emptied": {"height_A": 0.58, "neighbours_A": {"Rh": [2.45, 2.59, 2.59, 2.6, 2.61, 2.7, 2.7, 2.72, 2.72]}, "next_atom_beyond_those_A": 3.22, "Voronoi_volume_A3": 14.4}, "nearest_atom_to_that_site_now_A": 2.25, "V_to_that_A": 4.96, "over_the_lowest_form_eV": {"r²SCAN": 0.4}}, {"form": "F", "V": {"height_A": 1.81, "neighbours_A": {"Rh": [2.36, 2.5, 2.52, 2.52, 2.55, 2.56, 2.62, 2.67, 2.71]}, "next_atom_beyond_those_A": 3.57, "Voronoi_volume_A3": 14.2, "from_the_nearest_Rh_site_A": 0.08, "Bader_charge_e": 1.27, "moment_muB": 0.0}, "emptiest_Rh_site_before_it_was_emptied": {"height_A": 2.27, "neighbours_A": {"Rh": [2.59, 2.59, 2.67, 2.67, 2.68, 2.68, 2.69, 2.7, 2.71, 2.71, 2.73]}, "next_atom_beyond_those_A": 3.31, "Voronoi_volume_A3": 14.2}, "nearest_atom_to_that_site_now_A": 2.36, "V_to_that_A": 2.73, "over_the_lowest_form_eV": {"r²SCAN": 0.47}}, {"form": "G", "V": {"height_A": 2.22, "neighbours_A": {"Rh": [2.52, 2.52, 2.63, 2.63, 2.63, 2.64, 2.64, 2.67, 2.72, 2.72, 2.73]}, "next_atom_beyond_those_A": 3.27, "Voronoi_volume_A3": 13.7, "from_the_nearest_Rh_site_A": 0.07, "Bader_charge_e": 1.3, "moment_muB": -0.0}, "emptiest_Rh_site_before_it_was_emptied": {"height_A": 2.27, "neighbours_A": {"Rh": [2.59, 2.59, 2.67, 2.67, 2.68, 2.68, 2.69, 2.7, 2.71, 2.71, 2.73]}, "next_atom_beyond_those_A": 3.31, "Voronoi_volume_A3": 14.2}, "nearest_atom_to_that_site_now_A": 2.42, "V_to_that_A": 5.37, "over_the_lowest_form_eV": {"r²SCAN": 0.49}}, {"form": "H", "V": {"height_A": 1.01, "neighbours_A": {"Rh": [2.49, 2.62, 2.65, 2.66, 2.67, 2.67, 2.68, 2.69, 2.75]}, "next_atom_beyond_those_A": 3.24, "Voronoi_volume_A3": 15.7, "from_the_nearest_Rh_site_A": 0.03, "Bader_charge_e": 1.28, "moment_muB": -0.0}, "emptiest_Rh_site_before_it_was_emptied": {"height_A": 0.58, "neighbours_A": {"Rh": [2.45, 2.59, 2.59, 2.6, 2.61, 2.7, 2.7, 2.72, 2.72]}, "next_atom_beyond_those_A": 3.22, "Voronoi_volume_A3": 14.4}, "nearest_atom_to_that_site_now_A": 2.08, "V_to_that_A": 2.69, "over_the_lowest_form_eV": {"r²SCAN": 0.7}}, {"form": "I", "V": {"height_A": 2.13, "neighbours_A": {"Rh": [2.52, 2.53, 2.57, 2.59, 2.61, 2.67, 2.7, 2.72, 2.73, 2.76, 2.82, 3.19]}, "next_atom_beyond_those_A": 3.69, "Voronoi_volume_A3": 13.8, "from_the_nearest_Rh_site_A": 0.19, "Bader_charge_e": 1.3, "moment_muB": 0.0}, "emptiest_Rh_site_before_it_was_emptied": {"height_A": 1.77, "neighbours_A": {"Rh": [2.45, 2.6, 2.63, 2.63, 2.64, 2.64, 2.67, 2.67, 2.72, 2.72]}, "next_atom_beyond_those_A": 3.56, "Voronoi_volume_A3": 14.3}, "nearest_atom_to_that_site_now_A": 1.55, "V_to_that_A": 4.44, "host_atoms_well_off_their_sites": 1, "over_the_lowest_form_eV": {"r²SCAN": 0.81}}], "lowest_form_over_the_lowest_state_of_V_here_eV": {"r²SCAN": 1.36, "PBEsol": 1.49, "RPBE": 1.24}, "main_hops": [{"hop": 1, "between_forms": ["one that isn't listed", "I"], "atoms_that_move_A": [["Rh", 1.4]], "Rh_at_the_top": {"height_A": 1.7, "neighbours_A": {"Rh": [2.42, 2.49, 2.55, 2.69, 2.72, 2.73, 2.86, 2.9]}, "next_atom_beyond_those_A": 3.17, "Voronoi_volume_A3": 16.5, "Bader_charge_e": 0.04, "moment_muB": -0.0}, "top_over_the_lowest_form_eV": {"r²SCAN": 0.86}}, {"hop": 2, "between_forms": ["one that isn't listed", "F"], "atoms_that_move_A": [["Rh", 2.14]], "Rh_at_the_top": {"height_A": 1.25, "neighbours_A": {"V": [2.3], "Rh": [2.58, 2.61, 2.69, 2.75, 2.85, 2.97]}, "next_atom_beyond_those_A": 3.09, "Voronoi_volume_A3": 17.4, "Bader_charge_e": -0.12, "moment_muB": -0.0}, "top_over_the_lowest_form_eV": {"r²SCAN": 0.91}}, {"hop": 3, "between_forms": ["D", "F"], "atoms_that_move_A": [["V", 2.76]], "V_at_the_top": {"height_A": 1.59, "neighbours_A": {"Rh": [2.31, 2.39, 2.42, 2.53, 2.62]}, "next_atom_beyond_those_A": 2.89, "Voronoi_volume_A3": 15.9, "Bader_charge_e": 1.27, "moment_muB": 0.0}, "top_over_its_two_ends_eV": {"r²SCAN": [0.73, 0.46]}, "top_over_the_lowest_form_eV": {"r²SCAN": 0.93}}, {"hop": 4, "between_forms": ["G", "I"], "atoms_that_move_A": [["Rh", 1.55]], "Rh_at_the_top": {"height_A": 1.61, "neighbours_A": {"Rh": [2.45, 2.49, 2.5, 2.65, 2.65, 2.87, 2.91, 2.98]}, "next_atom_beyond_those_A": 3.12, "Voronoi_volume_A3": 16.9, "Bader_charge_e": 0.03, "moment_muB": -0.0}, "top_over_its_two_ends_eV": {"r²SCAN": [0.46, 0.14]}, "top_over_the_lowest_form_eV": {"r²SCAN": 0.95}}, {"hop": 5, "between_forms": ["B", "F"], "atoms_that_move_A": [["Rh", 2.66]], "Rh_at_the_top": {"height_A": 1.59, "neighbours_A": {"Rh": [2.43, 2.49, 2.49, 2.63, 2.65, 2.83, 2.98], "V": [3.01]}, "next_atom_beyond_those_A": 3.08, "Voronoi_volume_A3": 16.7, "Bader_charge_e": -0.02, "moment_muB": -0.0}, "top_over_its_two_ends_eV": {"r²SCAN": [0.86, 0.5]}, "top_over_the_lowest_form_eV": {"r²SCAN": 0.97}}, {"hop": 6, "between_forms": ["one that isn't listed", "one that isn't listed"], "atoms_that_move_A": [["Rh", 2.6], ["V", 2.51]], "V_at_the_top": {"height_A": 1.07, "neighbours_A": {"Rh": [2.23, 2.32, 2.48, 2.54, 2.62, 2.83]}, "next_atom_beyond_those_A": 2.9, "Voronoi_volume_A3": 15.1, "Bader_charge_e": 1.29, "moment_muB": 0.0}, "top_over_the_lowest_form_eV": {"r²SCAN": 0.99}}, {"hop": 7, "between_forms": ["one that isn't listed", "one that isn't listed"], "atoms_that_move_A": [["Rh", 2.57], ["Rh", 1.58]], "Rh_at_the_top": {"height_A": 1.76, "neighbours_A": {"Rh": [2.47, 2.57, 2.59, 2.63, 2.71, 2.75, 2.79, 2.81, 2.83], "V": [2.47]}, "next_atom_beyond_those_A": 3.33, "Voronoi_volume_A3": 14.5, "Bader_charge_e": -0.18, "moment_muB": -0.0}, "top_over_the_lowest_form_eV": {"r²SCAN": 0.99}}, {"hop": 8, "between_forms": ["H", "E"], "atoms_that_move_A": [["V", 2.68], ["Rh", 2.31]], "V_at_the_top": {"height_A": 0.13, "neighbours_A": {"Rh": [2.32, 2.34, 2.47, 2.56, 2.57, 2.78]}, "next_atom_beyond_those_A": 2.92, "Voronoi_volume_A3": 15.5, "Bader_charge_e": 1.29, "moment_muB": -0.0}, "top_over_its_two_ends_eV": {"r²SCAN": [0.32, 0.61]}, "top_over_the_lowest_form_eV": {"r²SCAN": 1.01}}], "lowest_route_along_[001]": {"hops_in_a_repeat": 10, "repeat_A": {"[001]": 3.8, "[1-30]": 0.0}, "highest_hop": 4, "migration_barrier_eV": {"r²SCAN": 0.95, "PBEsol": 1.0, "RPBE": 0.88}}, "lowest_route_along_[1-30]": {"hops_in_a_repeat": 24, "repeat_A": {"[001]": 0.0, "[1-30]": 6.01}, "highest_hop": 8, "migration_barrier_eV": {"r²SCAN": 1.01, "PBEsol": 1.05, "RPBE": 0.93}}}, {"defect": "V as an interstitial, or on a site beside an interstitial Rh atom", "searched": {"PET-MAD": {"starts": 142, "forms": 50, "paths": 851}, "r²SCAN": {"forms": 11, "paths": 8, "further_tops_looked_at": 16}}, "forms": [{"form": "A", "V": {"height_A": 0.8, "neighbours_A": {"Rh": [2.34, 2.34, 2.34, 2.35, 2.45, 2.53, 2.54, 2.71]}, "next_atom_beyond_those_A": 3.0, "Voronoi_volume_A3": 12.2, "from_the_nearest_Rh_site_A": 1.75, "Bader_charge_e": 1.25, "moment_muB": -0.0}, "host_atoms_well_off_their_sites": 1, "over_the_lowest_form_eV": {"r²SCAN": 0.0}}, {"form": "B", "V": {"height_A": 1.12, "neighbours_A": {"Rh": [2.26, 2.33, 2.33, 2.43, 2.62, 2.62, 2.77, 2.83, 2.97, 2.97]}, "next_atom_beyond_those_A": 3.51, "Voronoi_volume_A3": 13.2, "from_the_nearest_Rh_site_A": 1.03, "Bader_charge_e": 1.26, "moment_muB": 0.0}, "Rh_atom_farthest_off_a_site": {"height_A": 0.15, "neighbours_A": {"V": [2.26], "Rh": [2.52, 2.52, 2.61, 2.61, 2.61, 2.71, 2.76, 2.77, 2.81]}, "next_atom_beyond_those_A": 3.48, "Voronoi_volume_A3": 13.6, "from_the_nearest_Rh_site_A": 1.42}, "V_to_that_A": 2.26, "host_atoms_well_off_their_sites": 2, "over_the_lowest_form_eV": {"r²SCAN": 0.22}}, {"form": "C", "V": {"height_A": 1.27, "neighbours_A": {"Rh": [2.36, 2.4, 2.41, 2.41, 2.59, 2.6, 2.63, 2.78, 2.82]}, "next_atom_beyond_those_A": 3.19, "Voronoi_volume_A3": 13.3, "from_the_nearest_Rh_site_A": 1.4, "Bader_charge_e": 1.25, "moment_muB": 0.0}, "Rh_atom_farthest_off_a_site": {"height_A": 1.24, "neighbours_A": {"Rh": [2.44, 2.48, 2.51, 2.52, 2.65, 2.7, 2.78, 2.79], "V": [2.6]}, "next_atom_beyond_those_A": 3.14, "Voronoi_volume_A3": 14.3, "from_the_nearest_Rh_site_A": 1.43}, "V_to_that_A": 2.6, "host_atoms_well_off_their_sites": 3, "over_the_lowest_form_eV": {"r²SCAN": 0.29}}, {"form": "D", "V": {"height_A": 0.15, "neighbours_A": {"Rh": [2.29, 2.42, 2.45, 2.6, 2.71, 2.71, 2.74, 2.76, 2.79, 2.89]}, "next_atom_beyond_those_A": 3.2, "Voronoi_volume_A3": 13.9, "from_the_nearest_Rh_site_A": 1.1, "Bader_charge_e": 1.29, "moment_muB": 0.0}, "Rh_atom_farthest_off_a_site": {"height_A": 1.13, "neighbours_A": {"V": [2.29], "Rh": [2.46, 2.51, 2.59, 2.66, 2.69, 2.79, 2.8, 2.9, 2.98]}, "next_atom_beyond_those_A": 3.48, "Voronoi_volume_A3": 14.3, "from_the_nearest_Rh_site_A": 1.39}, "V_to_that_A": 2.29, "host_atoms_well_off_their_sites": 3, "over_the_lowest_form_eV": {"r²SCAN": 0.46}}, {"form": "E", "V": {"height_A": 1.69, "neighbours_A": {"Rh": [2.46, 2.53, 2.61, 2.62, 2.65, 2.65, 2.65, 2.65, 2.67, 2.68]}, "next_atom_beyond_those_A": 3.49, "Voronoi_volume_A3": 14.0, "from_the_nearest_Rh_site_A": 0.08, "Bader_charge_e": 1.29, "moment_muB": 0.0}, "Rh_atom_farthest_off_a_site": {"height_A": 1.2, "neighbours_A": {"Rh": [2.45, 2.49, 2.51, 2.53, 2.62, 2.64, 2.77, 2.8, 2.85]}, "next_atom_beyond_those_A": 3.11, "Voronoi_volume_A3": 14.5, "from_the_nearest_Rh_site_A": 1.46}, "V_to_that_A": 4.54, "host_atoms_well_off_their_sites": 4, "over_the_lowest_form_eV": {"r²SCAN": 0.52}}, {"form": "F", "V": {"height_A": 1.15, "neighbours_A": {"Rh": [2.53, 2.55, 2.61, 2.62, 2.63, 2.66, 2.66, 2.67, 2.7, 2.74]}, "next_atom_beyond_those_A": 3.52, "Voronoi_volume_A3": 14.6, "from_the_nearest_Rh_site_A": 0.16, "Bader_charge_e": 1.28, "moment_muB": 0.0}, "Rh_atom_farthest_off_a_site": {"height_A": 0.76, "neighbours_A": {"Rh": [2.43, 2.43, 2.45, 2.48, 2.51, 2.55, 2.57, 2.75, 2.91, 2.95]}, "next_atom_beyond_those_A": 3.22, "Voronoi_volume_A3": 13.1, "from_the_nearest_Rh_site_A": 1.76}, "V_to_that_A": 4.45, "host_atoms_well_off_their_sites": 2, "over_the_lowest_form_eV": {"r²SCAN": 0.99}}], "lowest_form_over_the_lowest_state_of_V_here_eV": {"r²SCAN": 0.79, "PBEsol": 0.86, "RPBE": 0.75}, "main_hops": [{"hop": 1, "between_forms": ["E", "C"], "atoms_that_move_A": [["Rh", 1.63], ["Rh", 1.6], ["Rh", 1.45], ["V", 1.37], ["Rh", 1.2], ["Rh", 1.19], ["Rh", 0.89]], "V_at_the_top": {"height_A": 1.75, "neighbours_A": {"Rh": [2.44, 2.53, 2.54, 2.6, 2.63, 2.63, 2.64, 2.64, 2.65, 2.66]}, "next_atom_beyond_those_A": 3.52, "Voronoi_volume_A3": 13.7, "Bader_charge_e": 1.29, "moment_muB": 0.0}, "top_over_its_two_ends_eV": {"r²SCAN": [0.21, 0.44]}, "top_over_the_lowest_form_eV": {"r²SCAN": 0.73}}, {"hop": 2, "between_forms": ["F", "D"], "atoms_that_move_A": [["Rh", 1.63], ["Rh", 1.47], ["V", 1.24], ["Rh", 1.12], ["Rh", 1.06]], "V_at_the_top": {"height_A": 1.15, "neighbours_A": {"Rh": [2.54, 2.55, 2.61, 2.61, 2.62, 2.64, 2.64, 2.69, 2.7, 2.7]}, "next_atom_beyond_those_A": 3.53, "Voronoi_volume_A3": 14.4, "Bader_charge_e": 1.28, "moment_muB": 0.0}, "top_over_its_two_ends_eV": {"r²SCAN": [0.01, 0.54]}, "top_over_the_lowest_form_eV": {"r²SCAN": 0.99}}, {"hop": 3, "between_forms": ["F", "B"], "atoms_that_move_A": [["Rh", 2.42], ["Rh", 2.13], ["Rh", 1.09], ["V", 1.0], ["Rh", 0.91]], "V_at_the_top": {"height_A": 1.15, "neighbours_A": {"Rh": [2.55, 2.58, 2.6, 2.63, 2.64, 2.64, 2.64, 2.66, 2.71, 2.73]}, "next_atom_beyond_those_A": 3.37, "Voronoi_volume_A3": 14.6, "Bader_charge_e": 1.29, "moment_muB": 0.0}, "top_over_its_two_ends_eV": {"r²SCAN": [0.09, 0.85]}, "top_over_the_lowest_form_eV": {"r²SCAN": 1.08}}], "lowest_route_along_[001]": {"hops_in_a_repeat": 4, "repeat_A": {"[001]": 3.8, "[1-30]": 0.0}, "highest_hop": 1, "migration_barrier_eV": {"r²SCAN": 0.73, "PBEsol": 0.71, "RPBE": 0.62}}, "lowest_route_along_[1-30]": {"hops_in_a_repeat": 8, "repeat_A": {"[001]": 0.0, "[1-30]": 6.01}, "highest_hop": 3, "migration_barrier_eV": {"r²SCAN": 1.08, "PBEsol": 1.0, "RPBE": 0.91}}}], "result": {"in the perfect crystal": {"carried_in_r²SCAN_by": "V in place of Rh, with one Rh vacancy", "activation_energy_eV": {"r²SCAN": 3.53, "PBEsol": 3.91, "RPBE": 3.29}}, "along [001]": {"carried_in_r²SCAN_by": "V as an interstitial, or on a site beside an interstitial Rh atom", "activation_energy_eV": {"r²SCAN": 1.52, "PBEsol": 1.57, "RPBE": 1.38}}, "along [1-30]": {"carried_in_r²SCAN_by": "V as an interstitial, or on a site beside an interstitial Rh atom", "activation_energy_eV": {"r²SCAN": 1.87, "PBEsol": 1.86, "RPBE": 1.66}}, "segregation_energy_eV_negative_if_bound": {"r²SCAN": -0.17, "PBEsol": -0.17, "RPBE": -0.16}, "easiest_top_over_the_lowest_state_in_the_perfect_crystal_eV": {"r²SCAN": 1.34, "PBEsol": 1.41, "RPBE": 1.22}, "easiest_direction_less_the_perfect_crystal_eV": {"r²SCAN": -2.01, "PBEsol": -2.34, "RPBE": -1.91}, "agreement": "The methods agree on the sign. In r²SCAN, PBEsol and RPBE the activation energy is lower along the boundary. They span 0.43 eV, or 18% of the largest.", "with_the_segregation_energy_counted": {"about": "That difference plus the segregation energy is the change in the activation energy of the flux of V, while it's dilute and in equilibrium with the perfect crystal. A strongly bound one soon fills its sites, and then gains less.", "easiest_direction_less_the_perfect_crystal_eV": {"r²SCAN": -2.19, "PBEsol": -2.51, "RPBE": -2.07}, "agreement": "The methods agree on the sign. In r²SCAN, PBEsol and RPBE that flux has a lower activation energy along the boundary. They span 0.44 eV, or 18% of the largest."}, "log10_rates": {"about": "The common logarithm of (kT/h) exp(−E/kT), per second, with that activation energy as E. The prefactor is assumed, and entropies and correlation are left out, so it may be off by a few powers of ten.", "at_100_C": {"easiest direction": {"r²SCAN": -7.6, "PBEsol": -8.3, "RPBE": -5.7, "spread": 2.6}, "perfect crystal": {"r²SCAN": -34.8, "PBEsol": -39.9, "RPBE": -31.5, "spread": 8.4}}, "at_400_C": {"easiest direction": {"r²SCAN": 1.8, "PBEsol": 1.4, "RPBE": 2.8, "spread": 1.4}, "perfect crystal": {"r²SCAN": -13.3, "PBEsol": -16.1, "RPBE": -11.5, "spread": 4.6}}}}, "structures": {"of": "V as an interstitial, or on a site beside an interstitial Rh atom, at the boundary, relaxed in r²SCAN", "cell_A": [[7.6012, 6.0093, 0.0], [-7.6012, 6.0093, 0.0], [0.0, 0.0, 23.541]], "boundary_at_z_A": 11.77, "symbols": "Rh Rh Rh Rh Rh Rh Rh Rh Rh Rh Rh Rh Rh Rh Rh Rh Rh Rh Rh Rh Rh Rh Rh Rh Rh Rh Rh Rh Rh Rh Rh Rh Rh Rh Rh Rh Rh Rh Rh Rh Rh Rh Rh Rh Rh Rh Rh Rh Rh Rh Rh Rh Rh Rh Rh Rh Rh Rh Rh Rh Rh Rh Rh Rh Rh Rh Rh Rh Rh Rh Rh Rh Rh Rh Rh Rh Rh Rh Rh Rh Rh Rh Rh Rh Rh Rh Rh Rh Rh Rh Rh Rh Rh Rh Rh Rh Rh Rh Rh Rh Rh Rh Rh Rh Rh Rh Rh Rh Rh Rh Rh Rh Rh Rh Rh Rh Rh Rh Rh Rh Rh Rh Rh Rh Rh Rh Rh Rh Rh Rh Rh Rh Rh Rh Rh Rh Rh Rh Rh Rh Rh Rh Rh Rh Rh Rh Rh Rh Rh Rh Rh Rh V", "lowest_form_A": [[-1.9, 8.8, 0.58], [-3.8, 6.89, 0.99], [-1.9, 11.11, 1.77], [-1.9, 8.11, 21.77], [-3.8, 9.9, 22.55], [-1.9, 11.8, 22.96], [1.9, 2.79, 0.58], [0.0, 0.88, 0.99], [1.9, 5.11, 1.77], [1.9, 2.1, 21.77], [0.0, 3.89, 22.55], [1.9, 5.79, 22.96], [1.9, 8.8, 0.58], [0.0, 6.89, 0.99], [1.9, 11.11, 1.77], [1.9, 8.11, 21.77], [0.0, 9.9, 22.55], [1.9, 11.8, 22.96], [5.7, 8.8, 0.58], [3.8, 6.89, 0.99], [5.7, 11.11, 1.77], [5.7, 8.11, 21.77], [3.8, 9.9, 22.55], [5.7, 11.8, 22.96], [-3.8, 9.31, 2.25], [-1.91, 7.51, 2.84], [-3.8, 11.7, 3.47], [-1.9, 9.89, 4.09], [-3.81, 8.1, 4.67], [-1.92, 6.3, 5.24], [-3.79, 10.5, 5.86], [-1.88, 8.68, 6.46], [-3.82, 6.89, 7.05], [-1.88, 11.1, 7.65], [-3.77, 9.27, 8.2], [-1.9, 7.46, 8.87], [-3.8, 11.72, 9.42], [-1.92, 9.83, 9.96], [-3.78, 8.06, 10.77], [-1.9, 6.17, 11.18], [-1.92, 9.23, 12.35], [-3.81, 11.15, 12.86], [-1.92, 6.93, 13.56], [-3.78, 8.73, 14.12], [-1.89, 10.53, 14.64], [-3.81, 6.33, 15.28], [-1.89, 8.14, 15.91], [-3.8, 9.94, 16.48], [-1.9, 11.72, 17.05], [-3.81, 7.52, 17.67], [-1.9, 9.33, 18.3], [-3.8, 11.12, 18.87], [-1.91, 6.9, 19.45], [-3.8, 8.71, 20.07], [-1.9, 10.52, 20.7], [-3.8, 6.31, 21.28], [0.0, 3.29, 2.27], [1.9, 1.5, 2.84], [-0.0, 5.69, 3.48], [1.9, 3.88, 4.1], [0.0, 2.08, 4.68], [1.89, 0.29, 5.25], [-0.0, 4.49, 5.86], [1.88, 2.68, 6.51], [-0.0, 0.89, 7.11], [1.9, 5.09, 7.61], [-0.0, 3.28, 8.32], [1.86, 1.46, 8.96], [-0.0, 5.76, 9.42], [2.12, 3.87, 9.97], [-0.01, 1.58, 11.51], [2.02, 0.04, 11.19], [2.02, 3.25, 12.37], [-0.0, 5.24, 12.87], [1.89, 0.92, 13.52], [-0.0, 2.75, 14.06], [1.9, 4.53, 14.68], [-0.0, 0.33, 15.26], [1.89, 2.13, 15.89], [-0.0, 3.92, 16.49], [1.9, 5.72, 17.07], [-0.0, 1.51, 17.67], [1.9, 3.32, 18.29], [-0.0, 5.12, 18.88], [1.9, 0.89, 19.44], [-0.0, 2.7, 20.07], [1.9, 4.51, 20.7], [0.0, 0.3, 21.28], [0.0, 9.3, 2.25], [1.91, 7.51, 2.84], [-0.0, 11.7, 3.47], [1.9, 9.89, 4.09], [0.0, 8.1, 4.64], [1.91, 6.3, 5.24], [-0.0, 10.5, 5.86], [1.88, 8.68, 6.46], [-0.0, 6.89, 7.01], [1.88, 11.1, 7.65], [-0.0, 9.28, 8.26], [1.89, 7.46, 8.87], [-0.0, 11.66, 9.53], [1.91, 9.83, 9.96], [-0.0, 8.1, 10.78], [1.9, 6.18, 11.18], [1.91, 9.23, 12.35], [-0.0, 11.08, 12.79], [1.91, 6.93, 13.56], [-0.0, 8.72, 14.04], [1.88, 10.53, 14.64], [-0.0, 6.35, 15.32], [1.89, 8.14, 15.91], [-0.0, 9.94, 16.47], [1.89, 11.72, 17.05], [-0.0, 7.54, 17.7], [1.9, 9.33, 18.3], [-0.0, 11.12, 18.87], [1.9, 6.9, 19.45], [-0.0, 8.71, 20.07], [1.9, 10.52, 20.7], [0.0, 6.31, 21.28], [3.8, 9.31, 2.25], [5.7, 7.51, 2.84], [3.8, 11.7, 3.47], [5.7, 9.89, 4.1], [3.81, 8.1, 4.67], [5.71, 6.3, 5.25], [3.79, 10.5, 5.86], [5.72, 8.68, 6.51], [3.81, 6.89, 7.06], [5.7, 11.1, 7.61], [3.76, 9.27, 8.2], [5.73, 7.47, 8.96], [3.79, 11.72, 9.42], [5.48, 9.88, 9.97], [3.78, 8.06, 10.77], [5.57, 6.05, 11.19], [5.58, 9.26, 12.37], [3.79, 11.15, 12.86], [5.7, 6.93, 13.52], [3.77, 8.73, 14.12], [5.7, 10.54, 14.68], [3.81, 6.33, 15.28], [5.71, 8.14, 15.89], [3.79, 9.94, 16.48], [5.7, 11.73, 17.07], [3.8, 7.52, 17.67], [5.7, 9.33, 18.29], [3.8, 11.12, 18.87], [5.7, 6.9, 19.44], [3.8, 8.71, 20.07], [5.7, 10.52, 20.7], [3.8, 6.31, 21.28], [-0.0, 3.86, 10.97]], "top_of_the_easiest_route_A": [[-1.9, 8.8, 0.58], [-3.8, 6.89, 0.99], [-1.9, 11.11, 1.77], [-1.9, 8.11, 21.77], [-3.8, 9.9, 22.55], [-1.9, 11.8, 22.96], [1.9, 2.79, 0.58], [0.0, 0.88, 0.99], [1.9, 5.11, 1.77], [1.9, 2.1, 21.77], [0.0, 3.89, 22.55], [1.9, 5.79, 22.96], [1.9, 8.8, 0.58], [0.0, 6.89, 0.99], [1.9, 11.11, 1.77], [1.9, 8.11, 21.77], [0.0, 9.9, 22.55], [1.9, 11.8, 22.96], [5.7, 8.8, 0.58], [3.8, 6.89, 0.99], [5.7, 11.11, 1.77], [5.7, 8.11, 21.77], [3.8, 9.9, 22.55], [5.7, 11.8, 22.96], [-3.8, 9.3, 2.27], [-1.9, 7.51, 2.84], [-3.8, 11.7, 3.48], [-1.89, 9.89, 4.1], [-3.8, 8.09, 4.68], [-1.91, 6.3, 5.25], [-3.8, 10.5, 5.87], [-1.9, 8.69, 6.5], [-3.81, 6.9, 7.12], [-1.89, 11.11, 7.61], [-3.78, 9.31, 8.26], [-1.94, 7.47, 8.93], [-3.78, 11.85, 9.35], [-1.68, 9.84, 9.93], [-3.79, 7.49, 11.7], [-1.77, 6.06, 11.2], [-1.86, 9.29, 12.34], [-3.89, 11.27, 12.91], [-1.9, 6.94, 13.52], [-3.79, 8.76, 14.11], [-1.93, 10.55, 14.67], [-3.8, 6.32, 15.27], [-1.9, 8.13, 15.9], [-3.8, 9.93, 16.5], [-1.9, 11.71, 17.09], [-3.81, 7.52, 17.67], [-1.9, 9.32, 18.29], [-3.8, 11.12, 18.88], [-1.91, 6.9, 19.44], [-3.8, 8.7, 20.07], [-1.9, 10.52, 20.7], [-3.8, 6.31, 21.28], [0.0, 3.3, 2.26], [1.91, 1.5, 2.85], [-0.0, 5.69, 3.48], [1.9, 3.88, 4.1], [0.02, 2.09, 4.67], [1.91, 0.29, 5.25], [-0.0, 4.5, 5.85], [1.92, 2.68, 6.51], [0.02, 0.88, 7.07], [1.9, 5.05, 7.68], [-0.04, 3.26, 8.14], [1.92, 1.51, 8.99], [-0.02, 5.77, 9.4], [3.6, 3.8, 10.79], [1.22, 3.79, 10.2], [1.83, -0.01, 11.19], [1.85, 3.25, 12.5], [0.05, 5.16, 12.84], [1.89, 0.89, 13.54], [-0.06, 2.73, 14.1], [1.88, 4.55, 14.72], [-0.02, 0.32, 15.27], [1.89, 2.11, 15.9], [-0.02, 3.93, 16.49], [1.9, 5.71, 17.08], [-0.01, 1.51, 17.67], [1.89, 3.32, 18.29], [-0.01, 5.11, 18.87], [1.89, 0.89, 19.44], [-0.0, 2.7, 20.07], [1.9, 4.51, 20.7], [0.0, 0.3, 21.28], [0.0, 9.31, 2.25], [1.9, 7.5, 2.85], [0.01, 11.7, 3.47], [1.9, 9.89, 4.09], [-0.01, 8.1, 4.67], [1.9, 6.3, 5.25], [0.02, 10.51, 5.86], [1.93, 8.69, 6.46], [-0.0, 6.9, 7.04], [1.93, 11.12, 7.67], [0.05, 9.27, 8.2], [1.91, 7.47, 8.86], [0.01, 11.69, 9.46], [1.91, 9.82, 9.96], [0.01, 8.07, 10.78], [1.91, 6.19, 11.19], [1.89, 9.17, 12.36], [-0.01, 11.14, 12.84], [-0.09, 1.81, 11.23], [0.01, 8.71, 14.06], [1.89, 10.5, 14.64], [0.01, 6.34, 15.23], [1.89, 8.11, 15.88], [-0.0, 9.92, 16.47], [1.89, 11.72, 17.04], [-0.0, 7.51, 17.66], [1.89, 9.33, 18.3], [-0.01, 11.12, 18.86], [1.89, 6.9, 19.45], [-0.0, 8.71, 20.07], [1.9, 10.52, 20.69], [-0.0, 6.31, 21.29], [3.8, 9.31, 2.25], [5.71, 7.51, 2.84], [3.8, 11.7, 3.47], [5.7, 9.89, 4.09], [3.81, 8.1, 4.64], [5.72, 6.31, 5.24], [3.8, 10.5, 5.87], [5.68, 8.68, 6.46], [3.8, 6.9, 7.01], [5.68, 11.1, 7.63], [3.83, 9.28, 8.27], [5.77, 7.47, 8.93], [3.82, 11.67, 9.52], [5.78, 9.83, 9.98], [3.83, 8.1, 10.77], [5.59, 6.04, 11.19], [5.64, 9.28, 12.37], [3.78, 11.08, 12.83], [5.68, 6.94, 13.52], [3.75, 8.68, 14.06], [5.7, 10.55, 14.66], [3.77, 6.34, 15.29], [5.67, 8.13, 15.9], [3.79, 9.92, 16.47], [5.67, 11.72, 17.07], [3.79, 7.53, 17.69], [5.69, 9.32, 18.29], [3.79, 11.12, 18.86], [5.69, 6.9, 19.45], [3.79, 8.71, 20.08], [5.7, 10.52, 20.7], [3.8, 6.31, 21.29], [1.89, 6.91, 13.52]]}, "notes_on_the_results": {"doubts": ["For V as an interstitial, or on a site beside an interstitial Rh atom, at the boundary: its highest hop along [001] moves 7 atoms at once, by 9.3 Å in all, in a cell only 9.7 Å wide, so its barrier may depend on that width.", "For V as an interstitial, or on a site beside an interstitial Rh atom, at the boundary: its highest hop along [1-30] moves 5 atoms at once, by 7.5 Å in all, in a cell only 9.7 Å wide, so its barrier may depend on that width."]}, "run_times": ["search for forms and paths on the learned potential PET-MAD, 29 runs (107 to 153 atoms): 2 to 3,213 s each on 8 vCPUs (AMD EPYC, Intel Xeon).", "search for forms and paths on the learned potential PET-MAD, 4 runs (151 to 153 atoms): 42 to 8,493 s each on 16 vCPUs (AMD EPYC, Intel Xeon).", "force constants on the learned potential PET-MAD, from which DFT's optimiser starts, 34 runs (151 to 153 atoms): 48 to 203 s each on 8 vCPUs (AMD EPYC, Intel Xeon).", "r²SCAN relaxations of forms, paths and saddles in the DFT code, 38 runs (151 to 153 atoms): 25 to 334 s each on one H100.", "r²SCAN single point, with a search for lower electronic states, in the DFT code, 32 runs (107 to 153 atoms): 25 to 49 s each on one H100.", "PBEsol stresses of the perfect crystal, for its lattice, in the DFT code (1 atoms): 6 s on 16 vCPUs (AMD EPYC).", "PBEsol single point, with a search for lower electronic states, in the DFT code, 12 runs (107 to 153 atoms): 18 to 47 s each on one H100.", "RPBE stresses of the perfect crystal, for its lattice, in the DFT code (1 atoms): 5 s on 16 vCPUs (AMD EPYC).", "RPBE single point, with a search for lower electronic states, in the DFT code, 12 runs (107 to 153 atoms): 20 to 33 s each on one H100.", "r²SCAN single point, with a search for lower electronic states, in the DFT code, 2 runs (108 to 152 atoms): 39 to 40 s each on one H200.", "PBEsol single point, with a search for lower electronic states, in the DFT code (152 atoms): 24 s on one H200.", "RPBE single point, with a search for lower electronic states, in the DFT code (152 atoms): 23 s on one H200.", "r²SCAN relaxations of forms, paths and saddles in the DFT code, 5 runs (107 to 108 atoms): 697 to 2,056 s each on 8 vCPUs (AMD EPYC 9755).", "PBEsol single point, with a search for lower electronic states, in the DFT code (108 atoms): 139 s on 8 vCPUs (AMD EPYC).", "RPBE single point, with a search for lower electronic states, in the DFT code (108 atoms): 259 s on 8 vCPUs (AMD EPYC)."]}